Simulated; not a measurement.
{"formula": "Li2S", "space_group": "Fm-3m", "property": "relaxed structure and ground state", "method": {"name": "r²SCAN", "program": "ABINIT 10.8.3", "in_general": "The crystal is relaxed with density functional theory in ABINIT, a plane-wave PAW code, using r²SCAN, a meta-GGA functional, with spin. DFT starts from a learned potential's guess (PET-MAD or PET-OMat) where that lies near the starting structure, and from the starting structure too where the guess goes far. A few collinear magnetic orders are tried wherever a moment survives, and the relaxation keeps the starting symmetry unless such an order lowers it. All this is at 0 K, for perfectly ordered crystals, without zero-point energy, spin–orbit coupling, a Hubbard U or long-range dispersion forces. ABINIT's PAW files are the JTH set, which was made with PBE."}, "structure": {"cell": {"a": 5.697}, "sites": [["Li", "8c", 0.25, 0.25, 0.25], ["S", "4a", 0, 0, 0]], "relaxed_in": "r²SCAN", "starting_structure": "a measured one from the Crystallography Open Database", "before_relaxation": {"space_group": "Fm-3m", "cell": {"a": 5.723}, "sites": [["Li", "8c", 0.25, 0.25, 0.25], ["S", "4a", 0, 0, 0]]}}, "values": {"volume_Å3_per_atom": 15.4, "density_g_per_cm3": 1.65, "formation_energy_eV_per_atom": -1.516, "band_gap_eV": 3.88, "least_direct_gap_eV": 4.93, "magnetic_order": "none"}, "measured": ["Measured at an unlisted temperature: a = 5.723 Å (Solid State Ionics, Proc. Symp. A2 Int. Conf. Adv. Mater. 1991, 325, 1992; COD 1539542). The relaxed volume is 1.4% smaller."], "notes_on_the_results": {"notes": ["Relaxed Li₂S: space group Fm-3m, 3 atoms in the primitive cell, 15.40 Å³ per atom, 1.65 g/cm³", "Neighbours: Li has 4 S at 2.47 Å [LiS₄ tetrahedron]. S has 8 Li at 2.47 Å [SLi₈ cube]. The shortest Li–Li distance is 2.85 Å.", "Formation energy: −1.516 eV per atom, from bcc Li (space group Im-3m) and orthorhombic S₈ (space group Fddd).", "Magnetism: no moments survive from a start with parallel spins.", "Band gap (r²SCAN): 3.88 eV, indirect, from Γ to X. The least direct gap is 4.93 eV, at Γ."]}, "run_times": {"this_calculation": ["ABINIT, r²SCAN single point, 2 runs (3 atoms): 27 s (432 k-points) and 41 s (5×5×5 k-mesh, spin-polarised, light settings) on 16 vCPUs (AMD EPYC).", "The learned potential PET-OMat, finite-difference Hessian to precondition DFT's relaxation (3 atoms): 8 s on 4 vCPUs (Intel Xeon).", "ABINIT, r²SCAN relaxation (3 atoms, 5×5×5 k-mesh, 3 steps): 61 s on 16 vCPUs (AMD EPYC).", "ABINIT, r²SCAN single point with band energies (3 atoms, 6×6×6 k-mesh, bands at 56 k-points): 33 s on 16 vCPUs (AMD EPYC).", "Together these used 44 vCPU-minutes."]}}